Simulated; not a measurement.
{"formula": "MnOF", "space_group": "R-3m", "property": "magnetic ground state among collinear orders", "method": {"name": "r²SCAN+U (U = 1.7 eV on Mn)", "program": "dft", "known_error": "On oxides and halides with a U in our tests, it told rightly whether a magnet has a net moment or is an antiferromagnet in 158 of 184, missed measured ordered moments by 0.3 μB on average, and gave an order to 10 of 11 that really have none. Its competing phases and elements may have used any of our builds. Put on one zero, their energies agreed within 0.13 meV per atom in nine of ten, but about one magnetic run in fifty ended in another state."}, "notes": ["The moments are spins alone, and a site's is that within a sphere whose radius is about 0.4 of its atom's shortest bond.", "In our tests on oxides, the gap in r²SCAN with a U missed measured ones by 0.5 eV on average, and was about as often too wide as too narrow."], "caution": "Some of these results are doubtful; see the notes after them.", "structure": {"cell": {"a": 3.694, "c": 15.451}, "sites": [["Mn", "6c", 0, 0, 0.2397], ["O", "6c", 0, 0, 0.121], ["F", "6c", 0, 0, 0.3666]], "relaxed_in": "r²SCAN+U (U = 1.7 eV on Mn)", "starting_structure": "a calculated one from the Open Quantum Materials Database"}, "values": {"magnetic_order": "antiferromagnetic", "kind_of_order_is_decided_in_this_method": true, "net_moment_μB_per_formula_unit": 0.0, "site_moments_μB": {"Mn": [3.35, -3.35], "O": [0.09, -0.09], "F": [0.05, -0.05]}, "list_of_orders": [{"order": "the ground state's order (spins opposed in all of the Mn–Mn pairs at 3.13 Å and all at 3.61 Å)", "energy_meV_per_magnetic_atom": -38}, {"order": "spins opposed in all of the Mn–Mn pairs at 3.13 Å and none at 3.61 Å", "energy_meV_per_magnetic_atom": -31}, {"order": "spins opposed in 2/3 of the Mn–Mn pairs at 3.13 Å and 2/3 at 3.61 Å", "energy_meV_per_magnetic_atom": -23}, {"order": "spins opposed in 2/3 of the Mn–Mn pairs at 3.13 Å and 1/3 at 3.61 Å", "energy_meV_per_magnetic_atom": -21}, {"order": "parallel spins", "energy_meV_per_magnetic_atom": 0}]}, "ground_state": {"method": "r²SCAN+U", "program": "dft", "energy_above_hull_meV_per_atom": 235}, "notes_on_the_results": {"notes": ["By their coarse meshes of k-points, the list's energies can be several meV off.", "In a separate calculation of its elastic constants at 0 K, a strain lowered the structure's energy, so it came out mechanically unstable. These values are for it undistorted.", "Another structure of this formula, one from the Materials Project in space group Cmmm, lies 222 meV per atom below the crystal.", "Spins are opposed in all of the Mn–Mn pairs at 3.10 Å and in all at 3.60 Å. The spins form alternating (001) layers, 2.3 to 2.9 Å apart.", "This is the lowest state found from 13 collinear starts. The list's distances and energies, per Mn, are from rougher runs with fewer k-points, on the structure relaxed from parallel spins. With the two compared states relaxed and with the full k-points, this state lies 41 meV per Mn below parallel spins. The list leaves out further states, from −7.4 up. In the list, the state at 0 is a metal.", "The electrons with a U may settle in several states, and this is the lowest that a search found in this cell."]}}